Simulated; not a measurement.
{"material": "amorphous SiO₂/largely crystalline HfO₂ with an oxide layer of 75% Nb and 25% Te", "family": "dipole layers between amorphous silica and largely crystalline hafnia", "design": {"dopant": "Te", "codopant": "Nb", "share": 75}, "added_cations_1e14_per_cm2": {"Nb": 5.44, "Te": 1.81}, "method": "Learned potentials made this structure. NEP89 quenched the two films, and PET-MAD relaxed them, and then, with every mass set to 25 u, melted the middle of the stack at 5000 K, held it at 3200 K for 4.5 ps, cooled it to 1400 K in 9 ps and then to 100 K, and relaxed it. r²SCAN at 500 eV (PAW, Γ point, dipole correction) then relaxed it for up to 12 steps, towards 0.12 eV/Å. Atoms tagged 0 stayed where the potentials put them, and those tagged 2 moved as one body. The undoped stacks' and crystalline oxides' values were calculated beforehand in the DFT code, with the same PAW files. A threshold shift is the vacuum step of a blank, which is the same stack with a layer of HfO₂, less this stack's.", "check_against_measurements": "This method missed its check: for six elements, differences between mean shifts were 0.32 V off, where 0.25 was allowed and predicting no change gives 0.44. That supports a large change's direction, and not its size. The other quantities are unchecked. No measured shift was compared for Nb. No measured shift was compared for Te.", "limits": "There is no silicon channel, gate metal or fixed charge, and the layer was put at the interface by hand. The potentials have no explicit long-range electrostatics. PET-MAD's energies favour large dipoles more than r²SCAN's do, so it probably exaggerates differences between layers. The slab's free faces can set its gap. The melt's height is fixed by an assumed volume for each oxide, which the added thickness mostly repeats.", "note": "This is one small glass. Its step scatters from glass to glass by 0.6 to 1.2 V, depending on the layer, so only the mean of many is a prediction. A state's shares are as the DFT code divides it among the atoms, and another division would give other shares.", "zero_of_the_shifts": "The blank only adds HfO₂ to HfO₂, which should shift nothing, yet its vacuum step lies 0.26 ± 0.05 V from that of the stack with no layer, for an unknown cause. So the zero of these shifts is unsure by about that much, and those from the blank were mostly more negative than the measured ones.", "threshold_shift_of_all_cells_V": {"mean": -0.487, "standard_error": 0.064, "cells": 126, "mean_from_the_stack_with_no_layer": -0.21}, "r2SCAN": {"vacuum_step_hafnia_less_silica_eV": -1.28, "slab_gap_eV": 3.487, "highest_filled_state_shares": {"Si": 0.0, "O": 0.95, "Hf": 0.05, "Nb": 0.0, "Te": 0.0}, "lowest_empty_state_shares": {"Si": 0.0, "O": 0.34, "Hf": 0.06, "Nb": 0.55, "Te": 0.04}, "threshold_shift_V": -0.695, "largest_force_left_eV_per_angstrom": 0.091, "dopants": {"Nb": {"effective_coordination_number": 5.22, "oxygen_bond_angstrom": 1.953, "share_of_its_oxygens_on_Si": 0.19, "share_of_its_oxygens_on_Hf": 0.65}, "Te": {"effective_coordination_number": 2.98, "oxygen_bond_angstrom": 1.88, "share_of_its_oxygens_on_Si": 0.0, "share_of_its_oxygens_on_Hf": 0.33}}, "Si_O_Si_bridges": 44, "oxygens_on_one_Si": 8, "O_O_bonds": 0}, "structure_from_the_learned_potentials": {"cell_angstrom": [10.5, 10.5, 30.0], "elements": "Si Si O O O Si O Si Si O O Si O O Si O O O O O O Si O O Si Si Si Si O O O Si O O O O Si O Si O O O O O Si O O O Si O O Si O Si O O Si O O O Si O Si O O O O O Si O Si O O O O Hf O Hf O Hf O O Hf O Hf Hf O O Hf O O O Hf O Hf O Hf O O O Hf O Hf O Hf Hf O Hf O O O O O O O O O O O O Hf O O O O Hf Hf O O Hf O O O Hf Hf Hf O Hf O O Hf O O O Nb O O O O O O O O Nb O Nb O O O O O O Nb Nb O Te Nb O Te O O", "tags": "011011000100011110110110101111011001110111111100100100111010000011000100212111112222122221121212211111221112212111212121221212121222212221112211111111111111111111111111111", "positions_angstrom": [[5.265, 9.789, 6.274], [7.649, 5.728, 9.342], [8.474, 8.382, 14.363], [4.364, 3.748, 6.679], [8.875, 5.458, 10.418], [2.947, 4.952, 10.984], [2.082, 4.79, 7.33], [4.171, 7.804, 8.288], [0.012, 1.104, 7.001], [3.09, 9.156, 11.918], [4.382, 6.175, 8.007], [0.307, 8.926, 6.01], [2.952, 1.602, 7.484], [9.945, 1.806, 13.379], [9.312, 8.706, 11.351], [6.472, 4.026, 15.265], [3.767, 7.473, 16.034], [5.263, 8.869, 7.652], [10.22, 3.577, 11.529], [9.702, 10.264, 11.626], [6.665, 4.502, 8.8], [3.928, 7.855, 11.395], [1.782, 2.917, 9.236], [0.81, 10.486, 6.113], [0.076, 0.426, 12.838], [8.231, 9.89, 6.246], [10.057, 8.323, 14.046], [6.758, 7.226, 11.683], [3.192, 3.712, 12.017], [1.559, 0.74, 12.27], [0.596, 0.721, 8.499], [5.031, 3.257, 15.238], [0.989, 3.927, 13.899], [3.448, 6.298, 5.638], [4.139, 8.991, 5.348], [7.751, 8.493, 11.7], [2.876, 0.23, 11.511], [5.67, 3.174, 11.134], [2.056, 1.378, 8.817], [3.354, 6.376, 11.68], [9.498, 8.275, 9.807], [0.194, 9.837, 14.044], [6.616, 6.693, 10.153], [4.984, 2.803, 13.696], [10.347, 4.724, 10.401], [4.115, 1.158, 11.951], [1.498, 8.148, 5.218], [10.365, 4.466, 8.806], [10.126, 3.404, 13.143], [6.758, 9.815, 5.588], [2.825, 8.132, 7.429], [5.437, 3.692, 9.592], [8.307, 6.558, 8.099], [2.994, 7.885, 5.821], [4.031, 8.104, 9.825], [2.75, 0.43, 9.909], [4.486, 2.718, 12.186], [8.932, 0.849, 6.638], [10.175, 7.838, 12.455], [9.318, 9.075, 5.32], [3.603, 5.219, 6.899], [0.397, 2.699, 6.891], [4.455, 2.186, 7.286], [5.073, 0.924, 6.449], [4.017, 4.532, 9.786], [1.383, 5.282, 10.637], [5.297, 2.321, 8.685], [10.45, 8.149, 7.428], [1.056, 3.74, 7.999], [5.352, 7.897, 12.133], [9.045, 8.014, 8.257], [8.076, 9.159, 7.679], [2.102, 5.677, 24.722], [8.223, 10.464, 18.693], [9.098, 5.677, 24.718], [7.414, 6.561, 17.743], [6.286, 6.934, 14.679], [3.969, 5.909, 20.648], [1.966, 2.802, 17.44], [7.312, 0.303, 20.64], [9.091, 2.868, 24.778], [2.096, 0.426, 24.728], [0.349, 1.718, 24.356], [0.353, 0.465, 22.772], [7.329, 3.497, 20.448], [9.104, 9.556, 23.258], [9.102, 0.428, 24.73], [0.348, 3.191, 22.97], [3.85, 6.967, 24.354], [2.743, 10.014, 16.298], [5.438, 7.155, 21.021], [5.599, 8.117, 24.781], [7.308, 6.666, 20.901], [5.595, 0.426, 24.714], [0.469, 5.857, 20.596], [7.357, 0.46, 22.772], [2.1, 4.304, 23.251], [9.463, 7.243, 20.643], [2.031, 1.692, 20.86], [3.808, 2.064, 19.04], [3.328, 1.283, 17.169], [5.541, 9.931, 21.108], [9.095, 4.302, 23.252], [7.336, 5.713, 22.772], [2.184, 3.23, 19.499], [3.87, 0.635, 20.552], [8.446, 6.046, 15.846], [5.593, 4.306, 23.254], [2.102, 2.869, 24.779], [0.724, 4.67, 18.991], [2.1, 8.119, 24.78], [3.711, 7.285, 18.768], [2.39, 9.663, 21.121], [6.132, 1.844, 20.302], [7.354, 8.437, 22.969], [8.73, 1.837, 20.911], [5.595, 5.675, 24.733], [9.117, 9.774, 21.085], [3.838, 0.458, 22.767], [7.031, 5.421, 19.433], [5.6, 9.548, 23.251], [5.592, 2.867, 24.779], [2.138, 4.497, 21.145], [3.851, 8.433, 22.961], [3.422, 10.162, 18.795], [3.845, 1.717, 24.348], [0.03, 6.335, 16.812], [3.847, 3.181, 22.953], [5.577, 4.415, 21.196], [7.349, 6.966, 24.356], [0.353, 8.437, 22.959], [0.354, 5.714, 22.767], [7.342, 3.187, 22.959], [0.064, 0.906, 20.698], [0.352, 6.97, 24.35], [2.101, 9.555, 23.253], [3.854, 5.71, 22.77], [2.231, 8.621, 19.438], [7.525, 8.01, 19.363], [3.597, 4.777, 18.913], [7.345, 1.72, 24.35], [9.105, 8.117, 24.782], [6.551, 8.293, 16.93], [3.826, 4.326, 15.612], [6.754, 8.704, 15.207], [8.036, 3.14, 18.585], [0.206, 2.308, 19.239], [8.88, 4.243, 13.738], [2.492, 2.035, 15.248], [4.964, 2.032, 16.299], [9.137, 5.418, 18.077], [7.192, 5.952, 12.569], [1.998, 5.606, 16.653], [3.828, 6.009, 17.36], [9.384, 1.885, 16.819], [9.454, 8.575, 19.178], [0.662, 7.373, 18.696], [0.002, 4.22, 16.318], [9.015, 4.62, 21.14], [5.057, 9.542, 14.69], [5.638, 5.744, 17.188], [0.346, 7.4, 15.107], [1.872, 3.704, 15.585], [7.466, 5.383, 14.406], [7.66, 10.464, 15.71], [7.695, 1.118, 17.185], [9.792, 3.509, 18.012], [9.161, 7.949, 17.433], [3.267, 8.886, 14.928], [0.44, 9.878, 19.288], [2.163, 7.008, 20.793]]}, "structure_after_r2SCAN": {"cell_angstrom": [10.5, 10.5, 30.0], "elements": "Si Si O O O Si O Si Si O O Si O O Si O O O O O O Si O O Si Si Si Si O O O Si O O O O Si O Si O O O O O Si O O O Si O O Si O Si O O Si O O O Si O Si O O O O O Si O Si O O O O Hf O Hf O Hf O O Hf O Hf Hf O O Hf O O O Hf O Hf O Hf O O O Hf O Hf O Hf Hf O Hf O O O O O O O O O O O O Hf O O O O Hf Hf O O Hf O O O Hf Hf Hf O Hf O O Hf O O O Nb O O O O O O O O Nb O Nb O O O O O O Nb Nb O Te Nb O Te O O", "tags": "011011000100011110110110101111011001110111111100100100111010000011000100212111112222122221121212211111221112212111212121221212121222212221112211111111111111111111111111111", "positions_angstrom": [[5.265, 9.789, 6.274], [7.644, 5.733, 9.346], [8.495, 8.475, 14.394], [4.364, 3.748, 6.679], [8.875, 5.465, 10.414], [2.956, 4.971, 10.987], [2.082, 4.79, 7.33], [4.171, 7.804, 8.288], [0.012, 1.104, 7.001], [3.072, 9.186, 11.913], [4.382, 6.175, 8.007], [0.307, 8.926, 6.01], [2.952, 1.602, 7.484], [9.937, 1.849, 13.383], [9.31, 8.739, 11.354], [6.46, 4.121, 15.276], [3.769, 7.585, 16.082], [5.263, 8.869, 7.652], [10.237, 3.639, 11.572], [9.698, 10.298, 11.632], [6.665, 4.502, 8.8], [3.913, 7.886, 11.389], [1.778, 2.915, 9.233], [0.81, 10.486, 6.113], [0.077, 0.476, 12.834], [8.231, 9.89, 6.246], [10.067, 8.384, 14.057], [6.753, 7.268, 11.684], [3.201, 3.743, 12.033], [1.554, 0.795, 12.254], [0.596, 0.721, 8.499], [5.032, 3.33, 15.259], [0.978, 3.968, 13.959], [3.448, 6.298, 5.638], [4.139, 8.991, 5.348], [7.747, 8.532, 11.691], [2.875, 0.264, 11.517], [5.67, 3.18, 11.146], [2.056, 1.378, 8.817], [3.356, 6.4, 11.676], [9.496, 8.288, 9.81], [0.224, 9.889, 14.039], [6.618, 6.704, 10.16], [4.978, 2.842, 13.724], [10.354, 4.743, 10.403], [4.113, 1.183, 11.98], [1.498, 8.148, 5.218], [10.365, 4.466, 8.806], [10.123, 3.454, 13.184], [6.758, 9.815, 5.588], [2.825, 8.132, 7.429], [5.438, 3.69, 9.601], [8.307, 6.558, 8.099], [2.994, 7.885, 5.821], [4.013, 8.121, 9.816], [2.765, 0.454, 9.914], [4.488, 2.743, 12.21], [8.932, 0.849, 6.638], [10.163, 7.878, 12.472], [9.318, 9.075, 5.32], [3.603, 5.219, 6.899], [0.397, 2.699, 6.891], [4.455, 2.186, 7.286], [5.073, 0.924, 6.449], [4.019, 4.534, 9.787], [1.397, 5.296, 10.619], [5.297, 2.321, 8.685], [10.45, 8.149, 7.428], [1.056, 3.74, 7.999], [5.343, 7.943, 12.113], [9.045, 8.014, 8.257], [8.076, 9.159, 7.679], [2.122, 5.771, 24.778], [8.26, 10.55, 18.729], [9.118, 5.771, 24.775], [7.427, 6.65, 17.8], [6.304, 7.04, 14.705], [4.005, 6.004, 20.711], [1.974, 2.904, 17.492], [7.336, 0.392, 20.683], [9.111, 2.962, 24.834], [2.117, 0.521, 24.784], [0.369, 1.813, 24.412], [0.373, 0.559, 22.829], [7.339, 3.59, 20.497], [9.124, 9.65, 23.315], [9.123, 0.522, 24.786], [0.368, 3.286, 23.026], [3.87, 7.061, 24.411], [2.76, 10.101, 16.363], [5.475, 7.235, 21.101], [5.619, 8.211, 24.838], [7.353, 6.772, 20.957], [5.615, 0.521, 24.771], [0.496, 5.952, 20.66], [7.378, 0.554, 22.828], [2.121, 4.399, 23.307], [9.518, 7.356, 20.682], [2.057, 1.786, 20.917], [3.821, 2.163, 19.083], [3.344, 1.38, 17.214], [5.563, 10.032, 21.172], [9.115, 4.396, 23.309], [7.356, 5.807, 22.828], [2.203, 3.325, 19.555], [3.897, 0.726, 20.602], [8.45, 6.124, 15.896], [5.613, 4.401, 23.311], [2.122, 2.963, 24.835], [0.746, 4.781, 19.043], [2.12, 8.213, 24.837], [3.749, 7.391, 18.812], [2.418, 9.753, 21.175], [6.161, 1.926, 20.305], [7.374, 8.532, 23.026], [8.741, 1.93, 20.969], [5.615, 5.769, 24.789], [9.141, 9.872, 21.133], [3.858, 0.552, 22.823], [7.042, 5.531, 19.494], [5.62, 9.642, 23.308], [5.612, 2.961, 24.835], [2.159, 4.588, 21.201], [3.871, 8.528, 23.018], [3.454, 10.253, 18.85], [3.865, 1.812, 24.404], [0.051, 6.442, 16.854], [3.867, 3.275, 23.01], [5.585, 4.494, 21.247], [7.369, 7.06, 24.413], [0.373, 8.532, 23.016], [0.374, 5.808, 22.824], [7.362, 3.281, 23.016], [0.087, 1.007, 20.759], [0.373, 7.065, 24.406], [2.121, 9.649, 23.309], [3.874, 5.804, 22.827], [2.261, 8.721, 19.491], [7.556, 8.116, 19.426], [3.611, 4.882, 18.964], [7.365, 1.815, 24.407], [9.125, 8.211, 24.838], [6.573, 8.386, 16.972], [3.832, 4.404, 15.64], [6.776, 8.8, 15.25], [8.065, 3.268, 18.641], [0.222, 2.419, 19.316], [8.878, 4.295, 13.784], [2.508, 2.117, 15.309], [4.982, 2.116, 16.342], [9.166, 5.538, 18.139], [7.186, 6.017, 12.599], [2.02, 5.7, 16.69], [3.84, 6.108, 17.414], [9.405, 1.989, 16.884], [9.494, 8.676, 19.214], [0.698, 7.503, 18.718], [0.013, 4.328, 16.375], [9.024, 4.729, 21.193], [5.063, 9.652, 14.767], [5.65, 5.838, 17.228], [0.359, 7.47, 15.127], [1.88, 3.788, 15.643], [7.48, 5.471, 14.442], [7.705, 10.561, 15.766], [7.732, 1.204, 17.232], [9.815, 3.622, 18.072], [9.173, 8.054, 17.473], [3.29, 8.995, 14.987], [0.47, 9.984, 19.349], [2.189, 7.099, 20.832]]}, "run_times": ["melt and quench of 2 cells with the learned potential PET-MAD, 64 runs (171 atoms): 3,088 to 7,959 s each on 4 vCPUs (AMD EPYC, Intel Xeon).", "r²SCAN relaxation, 128 runs (171 atoms): 127 to 1,144 s each on 16 vCPUs (AMD EPYC, Intel Xeon).", "HSE06 single point, 4 runs (171 atoms): 452 to 833 s each on 16 vCPUs (AMD EPYC, Intel Xeon)."]}